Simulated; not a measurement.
{"formula": "CaMg2Bi2", "space_group": "P-3m1", "property": "an insulator's gap by self-consistent GW, with excitons in the screening", "method": {"name": "QSGW with the vertex, starting from the crystal as relaxed in r²SCAN+rVV10", "program": "VASP 6.6.1; our DFT code", "as_run": ["QSGW with the vertex, by VASP on top of our DFT code's G₀W₀, on the structure that r²SCAN+rVV10 relaxed in our DFT code, without spin–orbit coupling or phonons. Starting from HSE06, the levels and orbitals are iterated in both G and the screening, first plainly and then with the attraction between electrons and holes in the screening."], "by_quantity": ["band gap, least direct gap: QSGW with the vertex"], "in_general": "Quasiparticle self-consistent GW, with a vertex that adds the attraction between electrons and holes to its screening, and so removes most of plain QSGW's excess. A like method missed measured gaps by 0.3 eV on average over 101 crystals (Großmann and colleagues, 2025). Spin–orbit coupling and phonons, which both narrow gaps, are left out. Our DFT code calculates the first step and VASP the further cycles. Our own scripts extrapolate the first step in plane waves and k-points, add the cycles' change, corrected for their coarse mesh, and interpolate onto denser bands."}, "notes": ["QSGW with the vertex, by VASP on top of our DFT code's G₀W₀, on the structure that r²SCAN+rVV10 relaxed in our DFT code, without spin–orbit coupling or phonons. Starting from HSE06, the levels and orbitals are iterated in both G and the screening, first plainly and then with the attraction between electrons and holes in the screening.", "The attraction between electrons and holes makes the electrons screen more strongly, and that is what narrows the gap."], "structure": {"cell": {"a": 4.735, "c": 7.652}, "sites": [["Ca", "1a", 0, 0, 0], ["Mg", "2d", "1/3", "2/3", 0.3715], ["Bi", "2d", "1/3", "2/3", 0.7591]], "relaxed_in": "r²SCAN+rVV10", "starting_structure": "a measured one from the Crystallography Open Database"}, "values": {"band_gap_by_QSGW_with_the_vertex_in_eV": 1.45, "least_direct_gap_by_QSGW_with_the_vertex_in_eV": 1.45}, "notes_on_the_results": {"notes": ["Band gap by QSGW with the vertex: 1.45 eV, direct, at Γ. In r²SCAN+rVV10 the conduction-band bottom lies elsewhere, at M.", "Between the two edge states HSE06 gives a gap of 1.12 eV, one step of GW from it gives 1.47, QSGW gives 1.58 and QSGW with the vertex gives 1.45.", "Spin–orbit coupling narrows r²SCAN's gap by 0.58 eV, which isn't included."], "on_the_method": {"caveats": ["The vertex's step is from 9 k-points, with 11 filled bands and 101 empty ones. The numerical error is about ±0.10 eV, its largest part from the first step's extrapolations."], "uncertainty_of_the_calculation": {"band gap": "0.1 eV"}}}, "run_times": {"this_calculation": ["Our DFT code, G₀W₀@HSE06 quasiparticle energies with their ground state, 2 runs (5 atoms, 367 bands, 100 eV screening cutoff): 15 s (4×4×4 k-mesh) and 29 s (100 k-points) on 16 vCPUs.", "Our DFT code, G₀W₀@r²SCAN quasiparticle energies with their ground state, 4 runs (5 atoms, 4 k-points): from 6 s (367 bands, 100 eV screening cutoff) to 27 s (1,452 bands, 260 eV screening cutoff) on 4 vCPUs (Intel Xeon), summing to 53 s.", "Our DFT code, r²SCAN+rVV10 single point with band energies, 2 runs (5 atoms, 75 k-points): 5 s (bands at 2 k-points) and 6 s (bands at 15 k-points) on 4 vCPUs (Intel Xeon).", "Our DFT code, r²SCAN single point, 2 runs (5 atoms): 6 s (75 k-points) and 9 s (288 k-points) on 4 vCPUs (Intel Xeon).", "Our DFT code, r²SCAN single point with band energies, 2 runs (5 atoms, 75 k-points): 6 s (bands at 25 k-points) and 10 s (bands at 68 k-points) on 4 vCPUs (Intel Xeon).", "Our DFT code, r²SCAN+SOC single point with band energies (5 atoms, 75 k-points, with a search for the band edges over many further k-points): 5 s on 16 vCPUs (AMD EPYC)."]}}